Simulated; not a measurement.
{"formula": "Hg3Se2F2", "space_group": "I2_13", "property": "Bader charges", "method": {"name": "r²SCAN, with Bader's analysis of the density", "program": "our DFT code", "known_error": "In our tests on over 100 crystals, our DFT code's and VASP's mean charges of an element differed by 0.01 e in the median, and by about 0.3 e at most, in perchlorates, where our DFT code's match a calculation with all the electrons."}, "notes": ["A Bader charge is not an oxidation state: in a salt it's usually smaller, and in an alloy it also counts how the atoms share the space.", "Our own script averages the atoms' charges, and gives any maximum of the density on a bond between two like atoms of a non-metal or metalloid to those atoms.", "The values leave out spin–orbit coupling.", "The remaining notes are on the crystal's structure and ground state.", "The gap in r²SCAN is typically 20 to 30% too narrow, by our tests."], "values": {"mean_charges_e": {"Hg": 0.66, "Se": -0.21, "F": -0.78}, "mean_basin_volumes_Å3": {"Hg": 23.2, "Se": 25.0, "F": 15.5}}, "structure": {"cell": {"a": 8.449}, "sites": [["Hg", "12b", 0.3348, 0, 0.25], ["Se", "8a", 0.2911, 0.2911, 0.2911], ["F", "8a", 0.015, 0.015, 0.015]], "relaxed_in": "r²SCAN", "starting_structure": "a calculated one from the Materials Project"}, "ground_state": {"method": "r²SCAN", "program": "our DFT code", "energy_above_hull_meV_per_atom": 0, "magnetic_order": "none"}, "run_times": {"this_property": ["Our DFT code, r²SCAN single point with Bader charges (14 atoms, 5×5×5 k-mesh): 26 s on 4 vCPUs (Intel Xeon)."]}}